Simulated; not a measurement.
{"formula": "C28H40B2N8Ni", "space_group": "P-1", "property": "refractive index and optical absorption", "method": {"name": "r²SCAN+rVV10 by independent particles, moved to HSE06's gap, without excitons, local fields, phonons or spin–orbit coupling", "program": "dft", "known_error": "In our tests on three crystals of molecules or rare-gas atoms the refractive index was 6 to 9% too high, partly because their relaxed cells are denser than the measured ones."}, "notes": ["The onsets rest on HSE06's gap, which is too narrow in such crystals, and leave out excitons, which lower a real edge and so take back much of that error, or reverse it. In our two tests, that gap lay 0.3 and 0.4 eV above the measured edge of absorption.", "Coordinates of k are in the reciprocal axes of the conventional cell.", "The remaining notes are on the crystal's structure and ground state.", "In a crystal of molecules, the gap in r²SCAN+rVV10 was typically 35 to 45% narrower than by G₀W₀ in our tests."], "caution": "Some of these results are doubtful; see the notes after them.", "values": {"refractive_index_at_long_wavelengths": 1.66, "electronic_permittivity": 2.77, "refractive_index_at_589_nm": 1.68, "refractive_index_at_589_nm_by_polarisation": {"at 45° from a": 1.62, "at 37° from b": 1.69, "at 47° from c": 1.74}, "birefringence_at_long_wavelengths": 0.108, "birefringence_at_589_nm": 0.114, "abbe_number": 54, "onset_of_direct_absorption_at_1_per_μm_eV": 5.85, "onset_above_band_gap_eV": 1.18, "onset_of_direct_absorption_at_10_per_μm_eV": 6.32, "direct_absorption_at_589_nm_per_μm": 0, "efficiency_of_an_ideal_solar_cell_0.5_μm_thick_by_direct_absorption_percent": 0.0}, "structure": {"cell": {"a": 7.434, "b": 9.182, "c": 10.502, "alpha": 90.08, "beta": 80.67, "gamma": 66.17}, "sites": [["N", "2i", 0.1558, 0.8791, 0.8478], ["N", "2i", 0.1655, 0.1091, 0.998], ["N", "2i", 0.2347, 0.9436, 0.7505], ["N", "2i", 0.2468, 0.1518, 0.8873], ["H", "2i", 0.0276, 0.4063, 0.2684], ["H", "2i", 0.0764, 0.8502, 0.5445], ["H", "2i", 0.0692, 0.5758, 0.1052], ["H", "2i", 0.0894, 0.5022, 0.3859], ["H", "2i", 0.1071, 0.6622, 0.4903], ["H", "2i", 0.1288, 0.9335, 0.3338], ["H", "2i", 0.1458, 0.8035, 0.1342], ["H", "2i", 0.1975, 0.6449, 0.89], ["H", "2i", 0.2032, 0.1127, 0.1919], ["H", "2i", 0.2366, 0.2031, 0.4289], ["H", "2i", 0.251, 0.0236, 0.4917], ["H", "2i", 0.2647, 0.4124, 0.561], ["H", "2i", 0.2768, 0.5205, 0.182], ["H", "2i", 0.2931, 0.3905, 0.7224], ["H", "2i", 0.3084, 0.7371, 0.3283], ["H", "2i", 0.4293, 0.1287, 0.6118], ["H", "2i", 0.4506, 0.8508, 0.5809], ["H", "2i", 0.4634, 0.2455, 0.8396], ["H", "2i", 0.469, 0.5629, 0.6615], ["H", "2i", 0.4701, 0.2405, 0.0995], ["Ni", "1a", 0, 0, 0], ["B", "2i", 0.1717, 0.1299, 0.7599], ["C", "2i", 0.0117, 0.524, 0.3035], ["C", "2i", 0.0424, 0.7874, 0.4695], ["C", "2i", 0.0685, 0.7701, 0.2206], ["C", "2i", 0.1151, 0.5923, 0.1966], ["C", "2i", 0.1467, 0.809, 0.3369], ["C", "2i", 0.1854, 0.1527, 0.5148], ["C", "2i", 0.2114, 0.3705, 0.6514], ["C", "2i", 0.2399, 0.7198, 0.8235], ["C", "2i", 0.2458, 0.1397, 0.0947], ["C", "2i", 0.2649, 0.1903, 0.6323], ["C", "2i", 0.3702, 0.8251, 0.6663], ["C", "2i", 0.3778, 0.68, 0.7085], ["C", "2i", 0.3783, 0.2079, 0.915], ["C", "2i", 0.3814, 0.2036, 0.0465]], "relaxed_in": "r²SCAN+rVV10", "starting_structure": "a measured one from the Crystallography Open Database"}, "ground_state": {"method": "r²SCAN+rVV10", "program": "dft", "energy_above_hull_meV_per_atom": 179, "magnetic_order": "none"}, "notes_on_the_results": {"notes": ["Every transition is moved up by 2.39 eV, which makes the least direct gap 4.70 eV, as in HSE06. The band gap in HSE06 is 4.67 eV, and without phonons nothing is absorbed between the two.", "The transition across r²SCAN+rVV10's least direct gap, at the zone-boundary point k = (0, 0, 0.5), is forbidden or nearly so: its Kane energy 2|p|²/m is under 0.01 eV. No transition at that point up to 3.0 eV higher has a mean Kane energy of 1 eV.", "Direct absorption that is under 1 per μm, but can still matter in a thick piece, begins at the least direct gap of 4.70 eV.", "Some polarisation reaches 1 per μm at 5.83 eV, and each has done so by 6.28 eV. But they don't all reach it at once until 6.52 eV.", "Up to 12 eV, the mean ε₂, smoothed by 0.1 eV, has 6 peaks, of which the lowest in energy and the most prominent are 1.5 at 6.5 eV, 2.8 at 8.2 eV, 2.9 at 8.7 eV and 2.0 at 9.5 eV.", "The shift exceeds the gap that it corrects, so the strength of the absorption near the edge is uncertain."]}, "run_times": {"this_property": ["HSE06 single point with band energies (79 atoms, 18 k-points, bands at 6 k-points): 49 s on 32 vCPUs (Intel Xeon).", "r²SCAN+rVV10 single point with independent-particle optics (79 atoms, 30 k-points, 284 bands, k·p interpolation between the k-points): 44 s on 16 vCPUs (AMD EPYC).", "r²SCAN+rVV10 single point with independent-particle optics (79 atoms, 30 k-points, 1 k-point for the optics, 103 empty bands): 29 s on 16 vCPUs (AMD EPYC).", "Together these used 46 vCPU-minutes."]}}